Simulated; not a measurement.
{"formula": "In2GeTe6", "space_group": "C2/c", "property": "relaxed structure and formation energy", "method": {"name": "r²SCAN+rVV10", "program": "dft", "known_error": "On compounds with a large volume per atom in our tests, it missed measured formation enthalpies by 0.06 eV per atom and volumes by 1.7% on average. Its competing phases and elements may have used any of our builds. Put on one zero, their energies agreed within 0.13 meV per atom in nine of ten, but about one magnetic run in fifty ended in another state."}, "notes": ["The values with spin–orbit coupling rest on a further run, with no atom moved. All the others leave it out.", "The hull is built from a list of measured and predicted phases of these elements, in the same method. Most of those were relaxed by a learned potential and then loosely by DFT, which in a few left the potential's cell as it was.", "A label such as Te1 counts that element's sites, in the structure's order.", "The formation energy is relative to fcc In, diamond Ge and trigonal Te.", "Our list of phases has no other structure of this formula, so none was compared.", "Without spin–orbit coupling, a narrow gap in r²SCAN+rVV10 of a compound of Sb, Te, Hg or Tl can be too wide as well as too narrow."], "structure": {"cell": {"a": 14.448, "b": 13.701, "c": 7.856, "beta": 119.39}, "sites": [["In", "8f", 0.2032, 0.1089, 0.453], ["Ge", "4e", 0, 0.3569, 0.25], ["Te", "8f", 0.082, 0.058, 0.6351], ["Te", "8f", 0.12, 0.4497, 0.5709], ["Te", "8f", 0.1386, 0.2649, 0.1845]], "relaxed_in": "r²SCAN+rVV10", "before_relaxation": {"source": "a calculated one from the Alexandria database", "space_group": "C2/c", "cell": {"a": 14.477, "b": 13.876, "c": 8.475, "beta": 119.79}, "sites": [["In", "8f", 0.2031, 0.1142, 0.4704], ["Ge", "4e", 0, 0.3671, 0.25], ["Te", "8f", 0.0803, 0.0559, 0.6344], ["Te", "8f", 0.1235, 0.4621, 0.5499], ["Te", "8f", 0.1392, 0.2641, 0.2018]]}}, "values": {"formation_energy_eV_per_atom": -0.148, "energy_above_hull_meV_per_atom": 119, "cohesive_energy_eV_per_atom": 2.86, "band_gap_eV": 0.9, "gap_is_direct": false, "least_direct_gap_eV": 1.0, "density_g_per_cm3": 5.23, "volume_Å3_per_atom": 37.64, "magnetic_order": "none", "formation_energy_with_spin_orbit_eV_per_atom": -0.147, "band_gap_with_spin_orbit_eV": 0.91, "least_direct_gap_with_spin_orbit_eV": 0.96, "dimensions_of_bonding": 3, "is_polar": false, "nearest_neighbours_Å": {"Ge–Te": 2.59, "In–Te": 2.77, "Te–Te": 2.78}, "neighbours": {"In": "5 Te at 2.77 to 3.20 Å", "Ge": "4 Te (2 at 2.59 and 2 at 2.62 Å) [GeTe₄ tetrahedron, angles 102 to 123°]", "Te1": "1 Te at 2.78 Å and 2 In at 2.84 and 3.20 Å", "Te2": "1 Ge at 2.59 Å and 1 In at 2.77 Å (Ge–Te–In 90°)", "Te3": "1 Ge at 2.62 Å and 2 In at 2.82 and 3.15 Å"}, "shortest_distances_of_other_pairs_Å": {"In–Ge": 3.77}, "lowest_mixture_of_other_formulas": [{"formula": "InGeTe3", "space_group": "P-31m", "share_of_atoms": 0.556, "formation_energy_eV_per_atom": -0.266, "structure_is_by_analogy": true}, {"formula": "In2Te5", "space_group": "I4/m", "share_of_atoms": 0.389, "formation_energy_eV_per_atom": -0.309, "structure_is_by_analogy": true}, {"formula": "Te", "share_of_atoms": 0.056}], "energy_above_that_mixture_meV_per_atom": 119}, "notes_on_the_results": {"notes": ["DFT reaches this structure both by itself and after a learned potential has taken the relaxation's first steps. No distortion of lower symmetry was looked for, except any that an order of spins or orbitals brings, so the crystal may be unstable against one.", "Through its 5 Te, In shares edges with 1 In and 1 Ge, and corners with 2 In (In–Te–In 109°) and 1 Ge. Through its 4 Te, Ge shares edges with 2 In, and corners with 2 In.", "No moments survive from a start with parallel spins.", "The band gap is indirect, from a point near k = (0.71, 0, 0.14) to a point near k = (0.57, 0, −0.26). The least direct gap lies at a point near k = (0.03, 0.74, −0.03). Here k is in the reciprocal axes of the conventional cell."]}, "run_times": {"relaxation_and_ground_state": ["The learned potential PET-MAD, first guess at the structure, which DFT may not use (18 atoms): 12 s on 4 vCPUs (Intel Xeon).", "r²SCAN+rVV10 single point, 2 runs (18 atoms, 18 k-points, spin-polarised): 16 to 17 s each on 16 vCPUs (AMD EPYC).", "r²SCAN+rVV10 single point (18 atoms, 18 k-points): 24 s on 4 vCPUs (AMD EPYC).", "r²SCAN+rVV10 relaxation, 5 runs (18 atoms): from 16 s (32 k-points, 2 steps) to 37 s (32 k-points, 11 steps) on 16 vCPUs (AMD EPYC), summing to 2.1 min.", "r²SCAN+rVV10 single point with band energies, 3 runs (18 atoms, 36 k-points): from 15 s (bands at 15 k-points) to 39 s (bands at 84 k-points) on 16 vCPUs (AMD EPYC), summing to 78 s.", "r²SCAN+rVV10+SOC single point with band energies (18 atoms, 18 k-points, bands at 13 k-points): 44 s on 16 vCPUs (AMD EPYC).", "Together these used 77 vCPU-minutes."]}}